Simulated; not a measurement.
{"formula": "Sr6FeRu2O12", "space_group": "C2/m", "property": "magnetic moments under pressure", "method": {"name": "r²SCAN+U (U = 2.5 eV on Fe), from cells of slightly less and more volume with the shape and atoms relaxed, at 0 K", "program": "dft", "known_error": "In our tests of r²SCAN on three strongly magnetic metals, the net moment's fall with pressure was within 12% of the measured one in two of them, but three times too small in YFe₂, and in 29 crystals whose d ln m/d ln V was 1 or more, another meta-GGA found no magnetic order in half, and typically differed by a factor of two in the rest."}, "notes": ["The remaining notes are on the crystal's structure and ground state.", "r²SCAN+U can choose the wrong magnetic order, or give one to a crystal that really has none."], "caution": "The crystal's structure or ground state is in some doubt; see the notes after the results.", "values": {"log_moment_slope_with_log_volume": 0.04, "hydrostatic_bulk_modulus_GPa": 132}, "structure": {"cell": {"a": 16.671, "b": 5.555, "c": 6.84, "beta": 113.97}, "sites": [["Sr", "4i", 0.1157, 0, 0.7113], ["Sr", "4i", 0.2109, 0, 0.2867], ["Sr", "4i", 0.4521, 0, 0.7142], ["Fe", "2a", 0, 0, 0], ["Ru", "4i", 0.3337, 0, 0.0005], ["O", "4e", 0.25, 0.25, 0], ["O", "4i", 0.0546, 0, 0.3237], ["O", "4i", 0.2801, 0, 0.6816], ["O", "4i", 0.3857, 0, 0.3179], ["O", "8j", 0.0841, 0.254, -0.0003]], "relaxed_in": "r²SCAN+U (U = 2.5 eV on Fe)", "starting_structure": "a guess, made by putting other elements into another crystal's structure, and relaxing or resizing it with learned potentials"}, "ground_state": {"method": "r²SCAN+U", "program": "dft", "energy_above_hull_meV_per_atom": 0, "magnetic_order": "ferromagnetic", "kind_of_order_is_decided_in_this_method": false}, "notes_on_the_results": {"notes": ["With 2% less and more volume (steps of 0.02 in ln V), and the shape and atoms relaxed, in the same magnetic order, the pressure changes by +2.77 and −2.51 GPa, which is a bulk modulus of 132 GPa. Each 1% of volume changes a by 0.35%, b by 0.36% and c by 0.30%, and the angles too.", "The integral of the spin density's size, which is 0.48 μB per atom, changes by −0.07% when squeezed and by +0.07% when stretched, so d ln m/d ln V is 0.04. The net moment doesn't change.", "The remaining notes are on the crystal's structure and ground state.", "The magnetic order is undecided, since the lowest states are too close to rank with confidence.", "The crystal comes out as a metal with its U, which suits insulators: a U favours moments, and an order of charges or orbitals that would open a gap can be missed.", "The ground state leaves out spin–orbit coupling, which is strong on Ru, and can change or remove the moments, and with them the order and any gap."]}, "run_times": {"this_property": ["r²SCAN+U relaxation in a fixed cell, 9 runs (21 atoms, 320 k-points, spin-polarised): from 49 s (3 steps) to 2.3 min (5 steps) on 16 vCPUs (AMD EPYC), summing to 12 min."]}}